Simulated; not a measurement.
{"formula": "IrPd2Pt", "space_group": "P4mm", "property": "magnetocrystalline anisotropy and orbital moments", "method": {"name": "r²SCAN with spin–orbit coupling, in the projected form, by second variation, summed by tetrahedra", "program": "dft", "known_error": "On 20 ferromagnetic metals in our tests, given their measured structures and orders, it had the measured easy direction for 16 and the anisotropy constant within a factor of two for 10, but another order can reverse its sign. r²SCAN has no unique form for spins that can tilt. On 60 random magnets with small cells, in the DFT code but with smearing, older PAW data and coarser k-meshes, the spin–orbit part in its multicollinear form, which we trust less, differed from the projected form's by a median of 21%, and had the other sign for 6. In the projected form, second variation came within 10% of self-consistent runs for 56 of the 58 of those that had both."}, "notes": ["The anisotropy field is 2K/M, the magnetic hardness is √(K/μ₀M²), and the bound on the energy product is for a coercivity as large as that field.", "With so heavy an element, second variation can be a third off a self-consistent result.", "The anisotropy is for 0 K, and includes the dipolar energy. We haven't tested the orbital moments against measurements.", "An element's sites are numbered as they come in the structure.", "The remaining notes are on the crystal's structure and ground state.", "The magnetic orders were compared without spin–orbit coupling, which is strong on Ir, and can change which is lowest."], "caution": "The crystal's structure or ground state is in some doubt; see the notes after the results.", "values": {"anisotropy_constant_MJ_per_m3": 3.47, "anisotropy_energy_meV_per_magnetic_atom": 1.3, "easy_axis": "c", "direction_is_clear_of_the_k_point_error": true, "anisotropy_field_T": 33, "magnetic_hardness_parameter": 7.92, "bound_on_the_energy_product_kJ_per_m3": 14, "spin_magnetisation_T": 0.26, "orbital_moments_μB": {"spins along c": {"Ir": 0.104, "Pd1": 0.033, "Pd2": 0.019, "Pt": 0.027}, "spins along a": {"Ir": 0.069, "Pd1": 0.01, "Pd2": 0.017, "Pt": 0.045}}}, "structure": {"cell": {"a": 2.764, "c": 7.763}, "sites": [["Ir", "1a", 0, 0, 0], ["Pd", "1a", 0, 0, 0.5004], ["Pd", "1b", 0.5, 0.5, 0.7567], ["Pt", "1b", 0.5, 0.5, 0.2428]], "relaxed_in": "r²SCAN", "starting_structure": "a calculated one from the Alexandria database"}, "ground_state": {"method": "r²SCAN", "program": "dft", "energy_above_hull_meV_per_atom": 88, "magnetic_order": "ferromagnetic", "kind_of_order_is_decided_in_this_method": false}, "notes_on_the_results": {"notes": ["Spin–orbit coupling is added to the collinear state by second variation. In r²SCAN the spin moments within atomic spheres are Ir 0.63, Pd1 0.24, Pd2 0.24, Pt 0.26 μB.", "The easy axis is c. Spins at right angles to it, along a, cost 1.28 meV per magnetic atom more, so K = 3.47 MJ/m³, to within about 0.36 from the k-points and how they are summed.", "In meV per magnetic atom, the energy along a less that along c is made of +1.02 from spin–orbit coupling in second variation with smearing, +0.27 from removing the smearing and +0.00 from the dipolar fields between the atoms (without a sample's shape). Half the change in each element's spin–orbit energy is Ir +1.61, Pd +0.03, Pt −0.56. That splits what two elements cause together equally between them, and would add up to the first part if second order were exact.", "Orbital moments are means over a site's atoms, projected on orthogonalised (Löwdin) atomic orbitals, in second variation, and positive where parallel to the atom's spin.", "The dipolar part is summed over the spin density of the run without spin–orbit coupling. It leaves out each atom's field on itself, taking an atom to be all the points that lie nearest to it.", "In its projected form, r²SCAN sees the spin density only along the direction that is being tested, so a tilt of the spins away from that direction has no exchange field.", "The moments in this calculation differ from the ground state's by up to 0.24 μB, so it may be in another electronic state, with another anisotropy.", "The finest k-mesh has 26,460 points. The directions' energies are summed on it by tetrahedra, which have no smearing but converge more slowly with the k-mesh. The density, the spin and orbital moments and the elements' shares have a Gaussian smearing of 0.1 eV. The PAW data and the cutoff, of 627 eV, are the defaults of the DFT code.", "The remaining notes are on the crystal's structure and ground state.", "The magnetic order is undecided, since the lowest states are too close to rank with confidence. DFT often gives a metal weak moments that the real one lacks, so this one's may not be real.", "Spin–orbit coupling takes the ground state's largest spin moment from 0.43 to 0.09 μB."]}, "run_times": {"this_property": ["r²SCAN single point (4 atoms, 980 k-points, spin-polarised): 72 s on 4 vCPUs (Intel Xeon).", "NumPy and SciPy, dipolar sum over the spin density: 3 s on 4 vCPUs (Intel Xeon).", "r²SCAN single point with force-theorem magnetic anisotropy, continued from the converged state, 2 runs (4 atoms, 980 k-points, spin-polarised): 6.8 min (7,840-point k-mesh for the non-self-consistent bands) and 16 min (26,460-point k-mesh for the non-self-consistent bands) on 4 vCPUs (Intel Xeon).", "Together these used 96 vCPU-minutes."]}}